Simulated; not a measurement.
{"capacitor": "A film of polar (Pca2₁) ZrO₂ (111), 4 cation planes thick, at the polar bulk's lattice, between Ru(0001) electrodes", "model": "It's a periodic stack at 0 K, which starts as one domain with abrupt, coherent interfaces, though the search may move their outermost anions. One slab of the electrode joins the film's top to the next image's bottom, which shorts the capacitor. The cell's area is 45.7 Å², each plane has 4 of the film's cations, and the electrodes are strained onto it. Unless a change is named, the film starts stoichiometric, with each face ending in a whole plane of O, one for each outermost cation. Its polar axis is at about 55° to its normal. Polarisation is counted from the cubic fluorite's, with every O kept between its two planes of cations.", "method": "Plane-wave PAW DFT in VASP 6.6.1 at 520 eV, with 4 irreducible k-points, Gaussian smearing of 0.15 eV and no spin. For each face the learned potential PET-MAD proposed structures, from a basin-hopping search of the registry and the outermost atoms' places, at one orientation of the electrode. Where it found several low ones, they were ranked by three DFT steps each, in a film of 4 cation planes whose middle was held as in the bulk. The whole stack's atoms and its third cell vector were then relaxed in r²SCAN+rVV10, with PET-MAD proposing the steps. Every other method is a single point on that structure. A barrier is the distance from the Fermi level to the film's band edge, extrapolated to its outermost cations along the straight line of the electrostatic potential at its middle's atoms, whose slope is the field. In a polar (001) fluorite that line is fitted with a tail from each face, which falls to 31% a plane, so its field is the one that the middle would have without the faces' distortions. r²SCAN+rVV10's edges are those of a crystal that repeats the film's middle, on a Γ-centred mesh and without spin–orbit coupling. Each other method's edges are those, moved by its difference from r²SCAN+rVV10 in the bulk. r²SCAN+rVV10, PBEsol, LDA and RPBE, whose gaps are too small, are each self-consistent in the whole stack. The values with HSE06's edges keep r²SCAN+rVV10's potential and Fermi level in the stack. The polarisation is the Berry phase of the crystal that repeats the middle, and the displacement field adds the electrons' response to the film's field, by PBEsol's optical permittivity. A layer's offset is null where it lacks a fifth or more of the bulk's anions. A contact is a pair within 1.2 times the sum of its covalent radii, and isn't a bond where anions lie between two metals.", "known_errors": "These ideal interfaces miss our marks against measured ones, which are rough, oxidised and full of defects. Our 52 barriers with HSE06's edges are a mean of 0.6 eV (28%) off, counting three that we couldn't calculate as wholly wrong, and their changes between electrodes 0.47 eV (94%), with 71% of signs right. In GaN the Fermi level always came out too near the valence band, by up to 1.2 eV. In our own tests, HSE06 in the whole stack differed from its edges alone by a mean of 0.15 eV, and by up to 0.7 (25%). An electrode twice as thick moved two stacks' barriers by up to 0.07 eV (3%), and Quantum ESPRESSO matched VASP's PBEsol barriers to a mean of 0.01 eV (under 1%). The barriers' changes on switching also miss our mark. Eight are a mean of 0.7 eV (130%) from measured ones, which is worse than guessing no change. SrRuO₃'s screening length on BaTiO₃ is 2.1 and 3.4 times two measured ones. An electrode twice as thick moved two stacks' changes by 0.05 eV (14 and 10%). Faces of nearly the same energy can have very different barriers, and the search can miss a lower one. Between HfO₂, Hf₀.₅Zr₀.₅O₂ and ZrO₂ on one electrode, beyond the usual shift between those films, 30% of the barriers differed by over 0.25 eV (14% of their mean), and the worst by 2.5 eV, which can reverse the change on switching. So such a difference may come from the face that was found, and not from the film or electrode.", "numerical_checks": "The relaxation took 5 DFT points, and left a largest force of 0.017 eV/Å. A single point with spin ended with no moment over 0.05 µB.", "doubts": ["Some of these results are doubtful; see the notes after them."], "the_film's_bulk": {"lattice": "stress-free", "atoms_in_its_cell": 12, "that_cell's_r²SCAN+rVV10_edges_A": [5.269, 5.059, 5.081], "angles_deg": [90.0, 90.0, 90.0], "gaps_eV": {"r²SCAN+rVV10": 4.39, "PBEsol": 3.83, "LDA": 3.79, "RPBE": 3.93, "TASK": 5.1, "HSE06": 5.53}, "the_polar_phase's_r²SCAN+rVV10_polarisation_across_the_film_uC_per_cm2": 31.7, "its_PBEsol_optical_permittivity": 5.53}, "the_electrodes": {"crystal": "hcp Ru", "face": "Ru(0001)", "r²SCAN+rVV10_bulk_a_b_c_A": [2.699, 2.699, 4.255], "principal_strains_to_fit_the_film_percent": [3.1, 0.4], "atomic_planes": 6, "atoms_in_its_first_plane": {"Ru": 7}}, "polarised_upwards": {"outcome": "It stays polar, with 119% of the bulk's polarisation across its middle.", "between_the_outermost_cation_planes_A": 8.87, "r²SCAN+rVV10_in_the_middle": {"upward_polarisation_of_its_structure_at_no_field_uC_per_cm2": 37.6, "strain_across_the_film_percent": 0.1}, "r²SCAN+rVV10_cation_planes_from_the_bottom": {"height_A": [0.0, 2.98, 5.94, 8.87], "cations'_offset_above_their_layer's_anions_A": [0.18, 0.2, 0.19, 0.24], "that_offset_in_the_bulk_A": [0.17, 0.17, 0.17, 0.17], "states_at_the_Fermi_level_per_eV_and_cation": [0.087, 0.0049, 0.0059, 0.11], "nearest_phase_of_each_layer": ["polar upwards", "polar upwards", "polar upwards", "polar upwards, but distorted"], "cations'_mean_Bader_charge_e": [2.58, 2.68, 2.68, 2.52]}, "r²SCAN+rVV10_interfaces": {"bottom": {"outermost_cations_to_the_electrode's_first_plane_A": 2.9, "that_plane's_buckling_A": 0.16, "outermost_non-metals'_heights_beyond_those_cations_A": {"O": [0.74, 0.83, 0.86, 0.99]}, "contacts_from_the_film_to_the_electrode": [{"pair": "O–Ru", "per_nm2": 10.9, "shortest_and_mean_A": [1.97, 2.17]}, {"pair": "Zr–Ru", "per_nm2": 32.8, "shortest_and_mean_A": [2.97, 3.45]}], "Bader_charge_of_the_electrode's_nearer_half_e_per_nm2": 1.43, "outermost_non-metals'_mean_Bader_charges_e": {"O": -1.25}, "search": "Of 192 structures relaxed on PET-MAD, no other was distinct and low enough to try in DFT."}, "top": {"outermost_cations_to_the_electrode's_first_plane_A": 2.78, "that_plane's_buckling_A": 0.15, "outermost_non-metals'_heights_beyond_those_cations_A": {"O": [-0.35, 0.66, 0.72, 0.78]}, "contacts_from_the_film_to_the_electrode": [{"pair": "O–Ru", "per_nm2": 6.6, "shortest_and_mean_A": [2.03, 2.08]}, {"pair": "Zr–Ru", "per_nm2": 30.6, "shortest_and_mean_A": [2.95, 3.35]}], "Bader_charge_of_the_electrode's_nearer_half_e_per_nm2": -0.79, "outermost_non-metals'_mean_Bader_charges_e": {"O": -1.27}, "search": "PET-MAD relaxed 192 structures, and DFT tried 4. In J/m² over the chosen one they had 0.01, 0.00, 0.11, 0.26 in r²SCAN+rVV10, roughly, and -0.00, 0.00, 0.07, 0.27 on PET-MAD."}}, "r²SCAN+rVV10_structure": {"formula": "O32Zr16Ru42", "cell_A": [[-3.504, 6.256, 0.0], [-7.305, 0.0, 0.0], [1.41, -2.832, 24.946]], "atoms_x_y_z_A": "Ru -5.89 2.95 -7.04; Ru -3.83 1.17 -7.03; Ru -1.23 2.06 -7.02; Ru -6.48 0.27 -7.02; Ru -7.94 4.73 -7.02; Ru -5.29 5.65 -7.01; Ru -3.25 3.86 -7.01; Ru -6.97 1.78 -4.95; Ru -4.33 2.67 -4.95; Ru -8.40 6.25 -4.95; Ru -6.35 4.44 -4.92; Ru -2.29 0.86 -4.89; Ru -9.02 3.54 -4.89; Ru -3.74 5.35 -4.86; Ru -5.86 2.96 -2.96; Ru -7.90 4.72 -2.95; Ru -3.83 1.15 -2.93; Ru -6.36 0.37 -2.92; Ru -1.20 2.00 -2.89; Ru -3.30 3.84 -2.84; Ru -5.37 5.60 -2.80; O -7.88 4.49 -0.99; O -1.08 1.63 -0.86; O -5.65 1.06 -0.83; O -3.32 4.20 -0.74; O -5.51 5.36 -0.45; Zr -3.55 6.21 -0.10; Zr -5.22 3.19 -0.06; Zr -7.38 6.23 -0.02; Zr -9.00 3.23 0.18; O -3.56 2.00 0.51; O -9.08 5.42 0.96; O -6.96 2.94 0.99; O -0.67 0.42 1.75; O -4.60 3.81 1.93; O -6.85 6.25 2.10; O -1.87 3.22 2.30; O -5.52 1.19 2.78; Zr -3.58 2.05 2.81; Zr -7.33 2.10 2.94; Zr -8.72 5.31 3.03; Zr -5.20 5.37 3.13; O -6.98 4.12 3.54; O -1.78 1.22 3.87; O -3.23 5.14 3.93; O -4.17 2.59 4.67; O -8.06 5.95 4.93; O -6.87 2.09 5.10; O -5.36 5.36 5.28; O -9.03 3.31 5.70; Zr -7.06 4.16 5.76; Zr -3.54 4.22 5.89; Zr -1.40 1.16 5.98; Zr -5.18 1.23 6.11; O -10.44 6.24 6.53; O -5.30 3.35 6.83; O -3.21 1.13 6.92; O -7.76 4.86 7.50; O -7.98 1.82 7.90; O -3.13 4.19 8.04; O -5.34 1.28 8.32; O -5.17 5.56 8.53; Zr -7.07 0.04 8.77; Zr -3.54 0.04 8.86; Zr -4.87 3.31 8.92; Zr -8.72 3.37 8.95; O -3.08 2.12 9.53; O -6.77 3.72 9.59; O -8.85 5.41 9.66; Ru -2.44 2.43 11.58; Ru -6.92 3.42 11.62; Ru -7.63 0.72 11.64; Ru -9.05 5.27 11.67; Ru -4.38 4.36 11.67; Ru -4.96 1.63 11.70; Ru -6.36 6.11 11.73; Ru -8.57 3.69 13.64; Ru -6.53 1.91 13.69; Ru -3.89 2.82 13.69; Ru -3.32 5.51 13.72; Ru -5.93 4.59 13.72; Ru -4.46 0.13 13.72; Ru -1.84 1.03 13.72; Ru -7.03 3.41 15.78; Ru -9.05 5.19 15.79; Ru -4.96 1.64 15.79; Ru -2.32 2.54 15.79; Ru -7.59 0.74 15.80; Ru -4.37 4.31 15.80; Ru -6.41 6.10 15.80"}}, "notes_on_the_results": {"doubts": ["The film is too thin to have a bulk-like middle, so no barrier or field is given, and its polarisation is rough."]}, "run_times": ["r²SCAN+rVV10 relaxation of the film's bulk crystal in VASP (12 atoms): 715 s on 32 vCPUs (AMD EPYC).", "r²SCAN+rVV10, PBEsol, LDA, RPBE, TASK band edges of the film's bulk crystal in VASP (12 atoms): 106 s on 32 vCPUs (AMD EPYC).", "HSE06 band edges of the film's bulk crystal in VASP (12 atoms): 2,530 s on 32 vCPUs (AMD EPYC).", "r²SCAN+rVV10 Berry phases and PBEsol optical permittivity of the film's bulk crystal in VASP (12 atoms): 964 s on 32 vCPUs (AMD EPYC).", "r²SCAN+rVV10 relaxation of an electrode's bulk crystal in VASP (2 atoms): 217 s on 16 vCPUs (AMD EPYC).", "search for an interface's structure with the learned potential PET-MAD, 2 runs (78 atoms): 400 to 442 s each on 32 vCPUs (AMD EPYC).", "first relaxation of a capacitor with the learned potential PET-MAD, 4 runs (90 atoms): 13 to 16 s each on 8 vCPUs (AMD EPYC, Intel Xeon).", "r²SCAN+rVV10 relaxation of a capacitor in VASP, with steps from PET-MAD, 5 runs (90 atoms): 1,724 to 2,402 s each on 32 vCPUs (AMD EPYC).", "r²SCAN+rVV10 single point of a capacitor in VASP, with Bader charges by critic2 (90 atoms): 899 s on 32 vCPUs (Intel Xeon).", "PBEsol, LDA, RPBE single points of a capacitor in VASP (90 atoms): 524 s on 32 vCPUs (AMD EPYC).", "PBEsol single point of a capacitor in VASP (90 atoms): 545 s on 32 vCPUs (AMD EPYC).", "r²SCAN+rVV10 single point of a capacitor with spin in VASP (90 atoms): 1,696 s on 32 vCPUs (AMD EPYC).", "TASK single point of a capacitor in VASP (90 atoms): 884 s on 32 vCPUs (AMD EPYC).", "r²SCAN+rVV10 band edges and Berry phase of a crystal that repeats the film's middle in VASP (12 atoms): 87 s on 32 vCPUs (Intel Xeon)."]}